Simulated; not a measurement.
{"material": "amorphous SiO₂/largely crystalline HfO₂ with an oxide layer of 50% Ca and 50% Nb, at 3.6×10¹⁴ cations/cm²", "family": "thinner and thicker dipole layers between amorphous silica and largely crystalline hafnia", "design": {"dopant": "Ca", "codopant": "Nb", "share": 50, "cations": 4}, "added_cations_1e14_per_cm2": {"Ca": 1.81, "Nb": 1.81}, "method": "Learned potentials made this structure. NEP89 quenched the two films, and PET-MAD relaxed them, and then, with every mass set to 25 u, melted the middle of the stack at 5000 K, held it at 3200 K for 4.5 ps, cooled it to 1400 K in 9 ps and then to 100 K, and relaxed it. r²SCAN at 500 eV (PAW, Γ point, dipole correction) then relaxed it for up to 12 steps, towards 0.12 eV/Å. Atoms tagged 0 stayed where the potentials put them, and those tagged 2 moved as one body. The undoped stacks' and crystalline oxides' values were calculated beforehand in the DFT code, with the same PAW files. A threshold shift is the vacuum step of a blank, which is the same stack with a layer of HfO₂, less this stack's. The blank's layer has as many cations as this one. What HSE06 adds to the blank is taken from a blank with eight. No cell was tested for whether bonds still join the silica to the hafnia.", "check_against_measurements": "At this dose the method failed its check. With La, Al and Y, mean shifts from the blank were 0.165 V off, where predicting no shift gives 0.166, though the three came out in the measured order. From the stack with no layer, which wasn't the check's zero, they were 0.05 V off. The measured values were interpolated or scaled from other doses, and the other elements and quantities are unchecked at this one. No measured shift was compared for Ca. No measured shift was compared for Nb.", "limits": "There is no silicon channel, gate metal or fixed charge, and the layer was put at the interface by hand. The potentials have no explicit long-range electrostatics. PET-MAD's energies favour large dipoles more than r²SCAN's do, so it probably exaggerates differences between layers. The slab's free faces can set its gap. The melt's height is fixed by an assumed volume for each oxide, which the added thickness mostly repeats.", "note": "This is one small glass. Its step scatters from glass to glass by 0.6 to 1.2 V, depending on the layer, so only the mean of many is a prediction. A state's shares are as the DFT code divides it among the atoms, and another division would give other shares.", "zero_of_the_shifts": "The blank only adds HfO₂ to HfO₂, which should shift nothing, yet its vacuum step lies 0.21 ± 0.05 V from that of the stack with no layer, for an unknown cause. So the zero of these shifts is unsure by about that much, and those from the blank were mostly more negative than the measured ones.", "threshold_shift_of_all_cells_V": {"mean": -0.224, "standard_error": 0.067, "cells": 128, "mean_from_the_stack_with_no_layer": -0.011}, "r2SCAN": {"vacuum_step_hafnia_less_silica_eV": -1.113, "slab_gap_eV": 3.722, "highest_filled_state_shares": {"O": 0.95, "Si": 0.0, "Hf": 0.05, "Ca": 0.0, "Nb": 0.0}, "lowest_empty_state_shares": {"O": 0.36, "Si": 0.0, "Hf": 0.07, "Ca": 0.01, "Nb": 0.55}, "threshold_shift_V": 0.45, "largest_force_left_eV_per_angstrom": 0.115, "dopants": {"Ca": {"effective_coordination_number": 4.32, "oxygen_bond_angstrom": 2.342, "share_of_its_oxygens_on_Si": 0.71, "share_of_its_oxygens_on_Hf": 0.71}, "Nb": {"effective_coordination_number": 3.99, "oxygen_bond_angstrom": 1.876, "share_of_its_oxygens_on_Si": 0.12, "share_of_its_oxygens_on_Hf": 0.88}}, "Si_O_Si_bridges": 42, "oxygens_on_one_Si": 12, "O_O_bonds": 0}, "structure_from_the_learned_potentials": {"cell_angstrom": [10.5, 10.5, 28.0], "elements": "O Si Si O Si Si O O O O O O O O Si Si O Si O O Si O Si O O O O O O O O O Si Si Si Si O Si O O O O O O O O O Si Si Si O O Si O Si Si Si O O Si O Si O O O O O O O O Si O O O O Hf O Hf Hf O O Hf O O Hf O O O O O O O O O Hf O O O O Hf Hf O Hf Hf Hf O O Hf O Hf O O Hf Hf Hf O Hf O Hf Hf O Hf O O O O O O O O O O O O Hf O O Hf O O Hf Hf O O Ca Nb O O Nb O O O O O Ca", "tags": "00111101010010011110101010000111100000111001111110000100010111100000100121211221211121122222111212121221122221222221121211111112212111122221121211111111111", "positions_angstrom": [[3.792, 8.636, 7.773], [7.759, 6.128, 6.04], [9.866, 0.978, 9.531], [6.15, 8.598, 16.958], [10.377, 8.745, 8.979], [1.142, 9.799, 11.445], [2.529, 9.743, 5.844], [3.962, 5.232, 9.942], [0.84, 8.974, 7.648], [9.582, 7.369, 8.972], [9.82, 1.981, 8.176], [0.315, 0.647, 6.156], [0.518, 8.649, 10.47], [5.934, 2.507, 5.75], [5.158, 8.145, 8.515], [7.31, 9.047, 15.753], [7.563, 3.372, 11.722], [3.179, 1.173, 9.213], [6.274, 1.147, 10.522], [5.305, 6.587, 8.132], [0.856, 3.517, 13.858], [7.894, 6.068, 7.651], [4.706, 5.259, 11.384], [7.062, 10.428, 5.704], [6.579, 3.367, 9.422], [6.581, 5.103, 5.592], [7.075, 1.338, 7.902], [5.059, 8.904, 5.467], [7.426, 7.683, 5.631], [4.902, 8.291, 10.102], [2.562, 8.929, 11.796], [8.824, 1.449, 10.673], [7.296, 4.367, 10.457], [0.003, 4.905, 6.179], [1.467, 10.311, 6.929], [2.9, 5.617, 5.973], [6.392, 8.9, 7.772], [5.436, 4.038, 6.058], [4.477, 3.747, 11.933], [4.269, 6.365, 12.436], [0.741, 0.639, 10.455], [0.161, 3.307, 6.026], [8.515, 2.015, 5.853], [6.312, 5.51, 11.054], [6.262, 9.656, 14.685], [0.643, 10.117, 12.957], [2.892, 2.428, 10.228], [7.456, 1.686, 11.507], [6.072, 1.838, 9.051], [7.073, 1.446, 6.284], [10.377, 5.223, 7.778], [4.625, 1.343, 8.482], [3.629, 8.592, 6.138], [8.667, 5.018, 9.913], [6.535, 8.962, 6.133], [9.963, 1.967, 6.556], [4.356, 5.309, 8.397], [2.007, 3.422, 12.679], [9.2, 5.596, 5.458], [3.216, 2.701, 11.838], [3.446, 10.383, 10.11], [4.029, 9.267, 11.116], [9.392, 10.034, 8.949], [1.372, 5.433, 5.505], [4.016, 4.548, 5.386], [2.956, 5.472, 7.599], [5.168, 4.098, 7.673], [2.117, 0.875, 8.003], [9.955, 3.022, 13.225], [3.246, 7.139, 5.566], [9.157, 5.873, 8.631], [7.201, 1.39, 13.053], [4.33, 7.365, 22.614], [8.171, 2.508, 15.61], [0.832, 10.179, 22.569], [6.336, 10.076, 18.555], [4.362, 9.215, 18.821], [0.832, 3.559, 21.079], [4.332, 8.811, 21.092], [1.007, 6.247, 18.655], [6.084, 4.974, 20.597], [2.479, 4.901, 18.515], [4.394, 7.088, 15.208], [6.083, 3.853, 16.921], [4.331, 3.558, 21.081], [2.717, 3.851, 16.803], [9.783, 1.735, 17.737], [6.084, 10.224, 20.607], [0.831, 4.924, 22.554], [7.829, 10.178, 22.568], [7.834, 4.926, 22.554], [2.582, 4.973, 20.598], [3.683, 1.335, 12.506], [1.114, 2.51, 15.112], [2.453, 9.986, 18.346], [7.829, 2.121, 22.61], [1.106, 3.486, 18.842], [7.829, 7.365, 22.612], [7.944, 8.943, 19.02], [6.081, 6.221, 22.184], [9.663, 6.398, 15.199], [4.33, 2.119, 22.612], [0.832, 8.812, 21.094], [1.123, 2.272, 17.083], [7.703, 2.331, 17.509], [2.582, 2.444, 20.797], [9.582, 7.698, 20.802], [7.832, 8.812, 21.093], [9.58, 10.224, 20.612], [4.422, 2.651, 16.936], [6.081, 7.698, 20.801], [2.581, 10.225, 20.609], [9.581, 6.219, 22.184], [9.58, 0.977, 22.193], [2.581, 6.22, 22.184], [2.695, 8.53, 16.926], [8.169, 3.282, 13.877], [0.832, 2.121, 22.608], [9.455, 10.235, 18.32], [6.081, 0.973, 22.191], [3.207, 9.88, 14.602], [1.298, 9.699, 14.834], [9.672, 5.054, 16.789], [5.829, 1.259, 17.558], [0.72, 7.799, 14.71], [2.877, 1.366, 17.786], [7.852, 0.893, 18.938], [9.58, 2.446, 20.798], [4.336, 10.177, 22.566], [5.05, 9.451, 12.342], [4.332, 4.924, 22.554], [8.222, 10.058, 16.612], [7.682, 3.698, 18.96], [9.695, 7.572, 17.086], [6.171, 5.035, 18.538], [9.582, 4.973, 20.596], [6.08, 2.445, 20.798], [7.83, 3.56, 21.079], [2.582, 7.699, 20.802], [4.34, 3.814, 18.958], [4.779, 0.411, 13.902], [2.581, 0.975, 22.192], [7.687, 6.294, 18.516], [0.832, 7.365, 22.613], [2.476, 6.567, 13.786], [9.614, 6.184, 18.254], [7.989, 7.775, 15.01], [4.623, 1.957, 15.137], [4.373, 7.753, 16.886], [0.755, 5.109, 14.306], [4.362, 6.262, 18.007], [0.941, 0.076, 16.685], [8.361, 5.236, 14.194], [0.718, 9.31, 19.0], [5.977, 7.611, 13.43]]}, "structure_after_r2SCAN": {"cell_angstrom": [10.5, 10.5, 28.0], "elements": "O Si Si O Si Si O O O O O O O O Si Si O Si O O Si O Si O O O O O O O O O Si Si Si Si O Si O O O O O O O O O Si Si Si O O Si O Si Si Si O O Si O Si O O O O O O O O Si O O O O Hf O Hf Hf O O Hf O O Hf O O O O O O O O O Hf O O O O Hf Hf O Hf Hf Hf O O Hf O Hf O O Hf Hf Hf O Hf O Hf Hf O Hf O O O O O O O O O O O O Hf O O Hf O O Hf Hf O O Ca Nb O O Nb O O O O O Ca", "tags": "00111101010010011110101010000111100000111001111110000100010111100000100121211221211121122222111212121221122221222221121211111112212111122221121211111111111", "positions_angstrom": [[3.792, 8.636, 7.773], [7.759, 6.128, 6.04], [9.886, 0.962, 9.515], [6.557, 8.268, 16.737], [10.387, 8.734, 8.971], [1.193, 9.793, 11.4], [2.529, 9.743, 5.844], [3.989, 5.191, 9.938], [0.84, 8.974, 7.648], [9.569, 7.369, 8.99], [9.82, 1.981, 8.176], [0.315, 0.647, 6.156], [0.583, 8.637, 10.432], [5.934, 2.507, 5.75], [5.158, 8.145, 8.515], [7.611, 8.878, 15.531], [7.619, 3.318, 11.714], [3.188, 1.144, 9.203], [6.283, 1.124, 10.494], [5.305, 6.587, 8.132], [0.996, 3.356, 13.784], [7.894, 6.068, 7.651], [4.77, 5.209, 11.352], [7.062, 10.428, 5.704], [6.595, 3.358, 9.422], [6.581, 5.103, 5.592], [7.075, 1.338, 7.902], [5.059, 8.904, 5.467], [7.426, 7.683, 5.631], [4.906, 8.236, 10.091], [2.615, 8.958, 11.796], [8.838, 1.404, 10.656], [7.348, 4.326, 10.46], [0.003, 4.905, 6.179], [1.467, 10.311, 6.929], [2.9, 5.617, 5.973], [6.392, 8.9, 7.772], [5.436, 4.038, 6.058], [4.609, 3.688, 11.887], [4.331, 6.325, 12.381], [0.771, 0.63, 10.412], [0.161, 3.307, 6.026], [8.515, 2.015, 5.853], [6.379, 5.486, 11.05], [6.516, 9.488, 14.52], [0.697, 10.119, 12.905], [2.943, 2.39, 10.224], [7.471, 1.641, 11.472], [6.069, 1.838, 9.042], [7.073, 1.446, 6.284], [10.377, 5.223, 7.778], [4.625, 1.343, 8.482], [3.629, 8.592, 6.138], [8.705, 4.989, 9.906], [6.535, 8.962, 6.133], [9.963, 1.967, 6.556], [4.356, 5.309, 8.397], [2.177, 3.333, 12.649], [9.2, 5.596, 5.458], [3.367, 2.616, 11.808], [3.46, 10.321, 10.047], [4.066, 9.246, 11.091], [9.397, 10.018, 8.946], [1.372, 5.433, 5.505], [4.016, 4.548, 5.386], [2.956, 5.472, 7.599], [5.168, 4.098, 7.673], [2.117, 0.875, 8.003], [10.101, 2.939, 13.088], [3.246, 7.139, 5.566], [9.157, 5.873, 8.631], [7.196, 1.296, 13.004], [4.751, 6.937, 22.405], [8.642, 2.271, 15.472], [1.254, 9.751, 22.36], [6.767, 9.712, 18.351], [4.771, 8.821, 18.598], [1.253, 3.131, 20.87], [4.754, 8.383, 20.883], [1.403, 5.918, 18.483], [6.506, 4.546, 20.388], [2.874, 4.568, 18.33], [4.837, 6.788, 15.08], [6.5, 3.488, 16.729], [4.753, 3.13, 20.872], [3.083, 3.531, 16.621], [10.167, 1.367, 17.601], [6.505, 9.796, 20.398], [1.252, 4.497, 22.345], [8.251, 9.75, 22.359], [8.255, 4.498, 22.345], [3.004, 4.545, 20.389], [3.866, 1.245, 12.426], [1.286, 2.305, 14.989], [2.852, 9.609, 18.139], [8.251, 1.693, 22.401], [1.516, 3.127, 18.659], [8.251, 6.938, 22.403], [8.367, 8.545, 18.806], [6.502, 5.793, 21.975], [9.936, 6.276, 15.066], [4.751, 1.691, 22.403], [1.253, 8.385, 20.885], [1.476, 1.939, 16.929], [8.092, 1.913, 17.323], [3.004, 2.016, 20.588], [10.003, 7.27, 20.593], [8.253, 8.384, 20.884], [10.002, 9.797, 20.403], [4.802, 2.329, 16.822], [6.502, 7.27, 20.592], [3.002, 9.797, 20.4], [10.002, 5.792, 21.975], [10.001, 0.549, 21.984], [3.003, 5.792, 21.975], [3.091, 8.145, 16.741], [8.349, 3.171, 13.845], [1.253, 1.693, 22.4], [9.87, 9.842, 18.126], [6.502, 0.546, 21.982], [3.486, 9.801, 14.517], [1.582, 9.526, 14.634], [10.026, 4.927, 16.643], [6.184, 0.886, 17.374], [1.033, 7.624, 14.534], [3.249, 0.988, 17.552], [8.252, 0.505, 18.798], [10.002, 2.018, 20.589], [4.757, 9.749, 22.357], [5.183, 9.377, 12.235], [4.754, 4.496, 22.345], [8.462, 9.897, 16.46], [8.072, 3.288, 18.758], [10.032, 7.457, 16.947], [6.607, 4.65, 18.343], [10.004, 4.545, 20.387], [6.501, 2.017, 20.589], [8.252, 3.132, 20.87], [3.004, 7.271, 20.593], [4.745, 3.428, 18.75], [5.071, 0.326, 13.768], [3.003, 0.548, 21.983], [8.093, 5.934, 18.414], [1.253, 6.937, 22.404], [2.771, 6.239, 13.956], [10.003, 6.025, 18.107], [8.374, 7.701, 14.742], [4.981, 1.874, 14.958], [4.787, 7.406, 16.779], [0.931, 4.931, 14.264], [4.771, 5.882, 17.861], [1.256, -0.269, 16.528], [8.556, 5.092, 14.188], [1.138, 8.911, 18.799], [6.163, 7.511, 13.212]]}, "run_times": ["melt and quench of 2 cells with the learned potential PET-MAD, 64 runs (155 atoms): 2,238 to 5,243 s each on 4 vCPUs (AMD EPYC, Intel Xeon).", "r²SCAN relaxation, 128 runs (155 atoms): 98 to 640 s each on 16 vCPUs (AMD EPYC, Intel Xeon).", "HSE06 single point, 4 runs (155 atoms): 400 to 647 s each on 16 vCPUs (AMD EPYC)."]}